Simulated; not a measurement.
{"formula": "Y2Pt6B", "space_group": "R-3m", "property": "orbital make-up of the electronic states", "method": {"name": "r²SCAN, with Löwdin's projections of the states", "program": "our DFT code", "known_error": "In our tests on 61 crystals, our DFT code and VASP agreed within 0.05 eV on a centre and 1 point on a share nine times in ten, but another choice of orbitals often changes a share by 10 to 60% of itself, and typically moves a centre by 0.1 eV, or by 0.3 for an early metal's d and 0.7 for a metal's p."}, "notes": ["Our DFT code projects the states on free atoms' orbitals, made orthogonal by Löwdin's method, and our own script averages over energy, so counts and shares are approximate.", "A shell's centre is the mean energy of the middle 80% of its filled states, over all its element's atoms, and its marks are the means around their 10% and 90% points. Its count includes its share of the bonds, so a formally empty shell has one too.", "Energies are from the Fermi level, and states are counted down to −12 eV, or −17 for Y 4d and B 2p. A shell may have gaps between its marks, so its centre is a mean and needn't be a level. Weight in a distant band can pull a mark far out, and the centre too.", "Densities of states are of both spins, and are converged to about 5%, except beside narrow peaks and in dips. Those at the Fermi level are averaged over about 0.1 eV, so beside a steep edge they take in its tail.", "The rest of the states lies in shells that aren't named, such as most elements' outer s, or in no orbital, as between the atoms. Most metals' empty p shells aren't projected on, so their neighbours' counts and shares take in part of that weight.", "The d shell of Y is wide enough to take in part of the neighbours' states, so its weight in the filled states and at the Fermi level can be too high.", "These states are calculated without spin–orbit coupling, which would split Pt 5d."], "values": {"filled_shells": {"Y 4d": {"electrons_per_atom": 2.0, "centre_eV": -4.06, "lower_mark_eV": -6.5, "upper_mark_eV": -1.6}, "Pt 5d": {"electrons_per_atom": 9.0, "centre_eV": -3.88, "lower_mark_eV": -6.0, "upper_mark_eV": -1.8}, "B 2p": {"electrons_per_atom": 2.6, "centre_eV": -5.68, "lower_mark_eV": -7.7, "upper_mark_eV": -1.5}}, "states_at_the_fermi_level_per_eV_per_atom": 0.21, "mean_states_per_eV_per_atom_in_ranges_from_the_fermi_level": {"−1.5 to 0 eV": 0.37, "−0.3 to 0 eV": 0.31, "0 to 0.3 eV": 0.19, "0 to 1.5 eV": 0.43}, "shares_at_the_fermi_level_percent": {"Pt 5d": 48, "Y 4d": 13, "B 2p": 11, "the rest": 28}, "states_at_the_fermi_level_per_eV_per_atom_of_its_element": {"Y 4d": 0.12, "Pt 5d": 0.15, "B 2p": 0.21}}, "structure": {"cell": {"a": 5.793, "c": 15.197}, "sites": [["Y", "6c", 0, 0, 0.2553], ["Pt", "18h", 0.165, 0.835, 0.5779], ["B", "3a", 0, 0, 0]], "relaxed_in": "r²SCAN", "starting_structure": "a calculated one from the Alexandria database"}, "ground_state": {"method": "r²SCAN", "program": "our DFT code", "energy_above_hull_meV_per_atom": 0, "magnetic_order": "none"}, "notes_on_the_results": {"notes": ["Within 1.5 eV of the Fermi level the density of states, per eV and atom and averaged over about 0.1 eV, is highest (0.80) at −1.35 eV. Within 1.5 eV of the Fermi level it is lowest (0.059) at −0.55 eV."]}, "run_times": {"this_property": ["Our DFT code, r²SCAN single point with density of states (9 atoms, 8×8×8 k-mesh, 14×14×14 k-mesh for the density of states): 23 s on 16 vCPUs (AMD EPYC)."]}}